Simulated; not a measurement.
{"formula": "HgSb2F12", "space_group": "P-1", "property": "Mössbauer parameters", "of": {"nucleus": "121Sb"}, "method": {"name": "r²SCAN+rVV10", "program": "dft", "known_error": "In our tests its isomer shifts missed 16 measured ones by 0.5 mm/s on average, and its quadrupole couplings missed 83 measured ones of various elements, three of them Sb's, by 10% in the median."}, "notes": ["The parameters are for atoms at rest. Velocities are for the γ ray of 37.13 keV. The coupling is eQVzz, for the ground level's tabulated quadrupole moment Q of −543 mb (Stone, IAEA, INDC(NDS)-0833, 2021).", "The isomer shift is against InSb, from the density at the nucleus by a straight line that is fitted to the measured shifts of 16 sites. In our tests that line put InSb itself at +0.47 mm/s, and not at zero. How well it ranks similar crystals hasn't been tested.", "Spin–orbit coupling is left out, which can move the gradients at and beside Hg and Sb. In our tests it moved some heavy elements' by next to nothing, and Bi's in Bi₂Se₃ by over half.", "The remaining notes are on the crystal's structure and ground state.", "The gap of a halide in r²SCAN+rVV10 is typically 25 to 35% too narrow, by our tests."], "values": {"sites": {"Sb": {"isomer_shift_mm_per_s": 9.74, "quadrupole_coupling_mm_per_s": -1.79, "Vzz_1e21_V_per_m2": 4.08, "asymmetry": 0.23, "Vzz_axis": "at 62° to its shortest bond (to F)"}}}, "structure": {"cell": {"a": 5.044, "b": 5.473, "c": 8.618, "alpha": 103.39, "beta": 91.65, "gamma": 113.85}, "sites": [["Hg", "1a", 0, 0, 0], ["Sb", "2i", 0.2473, 0.4754, 0.726], ["F", "2i", 0.1491, 0.7485, 0.2774], ["F", "2i", 0.1897, 0.7218, 0.627], ["F", "2i", 0.23, 0.711, 0.9305], ["F", "2i", 0.3023, 0.2534, 0.5439], ["F", "2i", 0.3249, 0.2648, 0.8604], ["F", "2i", 0.3373, 0.2963, 0.224]], "relaxed_in": "r²SCAN+rVV10", "starting_structure": "a guess, made by putting other elements into another crystal's structure, and relaxing or resizing it with learned potentials"}, "ground_state": {"method": "r²SCAN+rVV10", "program": "dft", "energy_above_hull_meV_per_atom": 0, "magnetic_order": "none"}, "notes_on_the_results": {"notes": ["By Löwdin's projections, Sb's valence shell holds 0.88 s and 1.46 p electrons, of which the p orbital along the axis of Vzz holds 0.48 electrons, and the two across it 0.49 each on average. These counts move charge from anions to cations, so they compare only between sites with like neighbours, and to about 0.03 electron. In our tests an imbalance of under 0.2 electron followed the gradient poorly. In a few test crystals an s electron was worth about −19 mm/s of shift, and a p electron +1."]}, "run_times": {"this_property": ["r²SCAN+rVV10 single point with electric field gradients (15 atoms, 216 k-points): 23 s on 16 vCPUs (Intel Xeon).", "r²SCAN+rVV10 single point (15 atoms, 216 k-points): 10 s on 16 vCPUs (AMD EPYC).", "Together these used 8.8 vCPU-minutes."]}}